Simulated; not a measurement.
{"film": "amorphous Si₄O₅N₂", "guest": "Cs", "method": "Plane-wave PAW DFT in our DFT code, at Γ, in fixed periodic cells with one added atom of the guest. Many starts were proposed by a learned potential, and r²SCAN found every structure here, with a cutoff of 330 eV, coarse grids and a held total spin. Energies are single points at those structures, with a free spin and the program's search for lower electronic states, in r²SCAN, r²SCAN+rVV10 and PBEsol at 570 eV, and in HSE06 and DD-PBE0 at 510 eV. (The cutoffs are smooth, and the program's warnings quote their upper ends, 10% higher.) Another method may prefer another site, spin or path than r²SCAN's. DD-PBE0 is PBE0 with 1/ε∞ of exact exchange, here 0.39. A full shell with a wide gap was tested for a magnetic state only in r²SCAN. There is no spin–orbit coupling, and no thermal or zero-point term. A cell's highest filled and lowest empty Kohn–Sham levels are given where they lie at the guest, shifted for its images, which can put them outside the gap.", "cells": "The film is modelled by 6 periodic cells, with no surface, which were chosen from 32 for a low energy, a wide gap and few dangling bonds. First learned NEP potentials quenched them from the melt at a median rate of about 4 K/ps and a chosen density, with springs against gas molecules, and the learned PET-MAD-S 1.6 annealed those. r²SCAN, in an earlier build of our DFT code, then aged each by keeping whichever of over 100 local disturbances lowered it, and r²SCAN+rVV10 relaxed it to zero stress. This record uses 2 of them.", "check_against_measurements": "We found no measured energy of solution or charge level to check these against. Ten ions' bonds in silica, two silicate glasses and As₂Se₃ were a mean of 3.7% from those in X-ray absorption, and mostly too long, which missed our mark of 3%. The measured ions have compensating charges nearby, which these lack, and six are in a glass of another composition.", "known_errors": "Cells scatter by a median 0.14 eV, and in 10 trials another seed's first search moved the stablest energy by a mean of 0.15 eV (each about 6% of a typical one), and at worst by 0.65 eV. In cells four times as large, 9 energies at charge +1 moved by a mean of 0.02 eV (about 1%), 16 at +2 by 0.10 eV (2%), and 10 at higher charges by 0.25 eV (5%), and at worst by 0.53 eV. About a tenth of charged sites have a potential that is centred away from the guest, and can be further off. VASP's r²SCAN, at the same structures, differed from 21 energies of solution by a mean of 0.04 eV (1.5%). A search twice as hard found a site over 0.1 eV lower for 16 of 81 charges, and ended that much higher for 3. Real films have rarer and deeper sites, and other defects, than a few small cells do, and their density may differ.", "film_alone": {"atoms_in_a_cell": {"N": 20, "O": 50, "Si": 40}, "density_g_per_cm3": 2.5, "r²SCAN_permittivity_at_Γ_as_a_median_of_three_cells": {"static": 4.71, "optical": 2.55}, "gap_at_Γ_eV": {"r²SCAN": 4.7, "r²SCAN+rVV10": 4.6, "PBEsol": 4.09, "HSE06": 5.65, "DD-PBE0": 7.7}}, "definitions": "An energy of solution is that of moving one atom from its own crystal (bcc Cs, relaxed in each semilocal method on a dense mesh), or from the vacuum, to the lowest site found in a cell. Any electrons go to or from the middle of that method's gap. A real contact sets another Fermi level, and each eV higher adds the charge × 1 eV, so a negative energy needn't mean that the metal dissolves. A charge is the whole cell's, and needn't be the guest's oxidation state. Its images are corrected by Kumagai and Oba's scheme. Charges from 0 to +1 were tried. A learned potential relaxed over 100 starts in a cell, in its voids and its bonds, and at each charge r²SCAN relaxed the lowest few and some others. The guest replaces no atom, so a slow reaction with the film could end lower. A charge has values only if r²SCAN leaves no loose electron, hole or spin in the film in at least half of the cells, though the film's own bonds may take up or give a pair of electrons. A level under 0 or over the gap lies in a band. Two of the film's atoms count as bonded up to 0.33 Å over their covalent radii's sum, unless both are Si, Ge, B or P and they share two or more N, O or C neighbours. A bond is listed as broken or made only if their distance also changes by over 0.5 Å, and a metal's contacts with metals, Si or Ge aren't listed.", "stablest_charge_at_mid-gap": {"r²SCAN": "+1", "r²SCAN+rVV10": "+1", "PBEsol": "+1", "HSE06": "+1", "DD-PBE0": "+1"}, "its_mean_energy_of_solution_eV": {"from_its_crystal": {"r²SCAN": -2.04, "r²SCAN+rVV10": -2.39, "PBEsol": -1.9}, "from_the_free_atom": {"r²SCAN": -2.72, "r²SCAN+rVV10": -3.16, "PBEsol": -2.68, "HSE06": -2.59, "DD-PBE0": -2.82}}, "references'_moments_μB": {"the_free_atom": 1.0}, "methods_agree_on": {"the_sign_from_its_crystal": true, "the_sign_from_the_free_atom": true}, "by_charge": {"+1": {"mean_from_its_crystal_eV": {"r²SCAN": -2.04, "r²SCAN+rVV10": -2.39, "PBEsol": -1.9}, "mean_from_the_free_atom_eV": {"r²SCAN": -2.72, "r²SCAN+rVV10": -3.16, "PBEsol": -2.68, "HSE06": -2.59, "DD-PBE0": -2.82}, "r²SCAN_lowest_sites": {"cell 1": {"from_its_crystal_eV": -2.21, "charge_correction_in_that_eV": 0.45, "film's_bonds_changed": "none", "neighbours_Å": "O 3.12, O 3.20, O 3.23, O 3.31, O 3.31, O 3.37, O 3.44, O 3.64", "guest's_Bader_charge_e": 0.93, "cell's_moment_μB": 0, "atoms_within_3.6_Å_of_the_guest_xyz": "O 0.82 1.01 2.84; O -1.02 2.31 -1.96; O 2.28 -2.29 0.10; O -1.71 -2.02 -1.97; O 1.67 2.67 1.01; O 3.25 0.00 -0.89; O -1.81 -2.56 1.41"}, "cell 2": {"from_its_crystal_eV": -1.88, "charge_correction_in_that_eV": 0.45, "film's_bonds_changed": "none", "neighbours_Å": "O 2.79, O 2.82, O 3.02, O 3.08, O 3.15, O 3.21, N 3.26, O 3.40, O 3.65", "guest's_Bader_charge_e": 0.91, "cell's_moment_μB": 0, "atoms_within_3.6_Å_of_the_guest_xyz": "O -0.20 0.61 -2.71; O 0.48 0.51 2.73; O -1.30 -2.72 0.03; O 1.98 -1.34 1.94; O 1.23 2.43 -1.57; O 1.21 -2.88 -0.73; N -1.96 1.59 2.06; O -2.00 -1.11 -2.51"}}}}, "charges_with_no_value": {"0": "In r²SCAN much of the spin lies in the film, away from the guest, in most or all of the cells."}, "run_times": ["the guest's starting places, by geometry alone, 2 runs: 10 to 12 s each on 4 vCPUs (AMD EPYC 9755).", "relaxations with a learned potential, and not DFT, 8 runs (111 atoms): 7 to 43 s each on one shared H100.", "relaxations at each charge, in r²SCAN at the searches' cutoff, in our DFT code, 2 runs (111 atoms): 30 s each on one H100.", "single points in r²SCAN, then r²SCAN+rVV10, then PBEsol, with the search for lower states, in our DFT code, 4 runs (110 to 111 atoms): 59 to 103 s each on 8 vCPUs (AMD EPYC, AMD EPYC 9755).", "single points in HSE06, then DD-PBE0, with the search for lower states, in our DFT code, 2 runs (110 atoms): 13 s each on one H200.", "relaxations of the film with the guest taken out, in r²SCAN at the searches' cutoff, in our DFT code, 2 runs (110 atoms): 37 to 56 s each on 4 vCPUs (AMD EPYC 9755).", "single points in HSE06, then DD-PBE0, with the search for lower states, in our DFT code, 2 runs (111 atoms): 16 to 19 s each on one H100.", "the free atom in r²SCAN, in our DFT code (1 atoms): 30 s on 8 vCPUs (AMD EPYC).", "the free atom in r²SCAN+rVV10, in our DFT code (1 atoms): 37 s on 8 vCPUs (AMD EPYC).", "the free atom in PBEsol, in our DFT code (1 atoms): 22 s on 8 vCPUs (AMD EPYC).", "the free atom in HSE06, in our DFT code (1 atoms): 32 s on 8 vCPUs (AMD EPYC).", "the free atom in DD-PBE0, in our DFT code (1 atoms): 79 s on 8 vCPUs (AMD EPYC 9755).", "the guest's own crystal, relaxed in r²SCAN, in our DFT code (1 atoms): 26 s on 8 vCPUs (AMD EPYC).", "the guest's own crystal, relaxed in r²SCAN+rVV10, in our DFT code (1 atoms): 19 s on 8 vCPUs (AMD EPYC).", "the guest's own crystal, relaxed in PBEsol, in our DFT code (1 atoms): 12 s on 8 vCPUs (AMD EPYC)."]}